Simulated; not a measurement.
{"material": "LuSi on AlN(000-1)", "family": "contacts to nitride semiconductors", "design": {"semiconductor": "AlN", "face": "(000-1)", "contact": "LuSi"}, "name": "LuSi on AlN(000-1)", "semiconductor": "AlN", "semiconductor_face": "(000-1)", "contact": "LuSi", "contact_structure": "CrB type", "contact_space_group": "Cmcm", "spin": "none, so any magnetic order is left out", "terminating_element": null, "segregated_element": null, "method": "Periodic cells of alternating semiconductor and contact, each with two interfaces and its own orientation of the contact, which takes the strain. The learned potential PET-MAD chose each cell's endings and arrangement. Our DFT code then relaxed all but the semiconductor's middle in r²SCAN (PAW, 480 eV). A barrier joins r²SCAN's Fermi level to the bulk's HSE06 band edges through the electrostatic potential in that middle, with spin–orbit coupling in the valence edge. It is the named face's, and the interface energy is the mean of that face's and the opposite one's. The interface energy is against the bulk semiconductor and the strained contact, whose strain energy is the learned potential's, at the chemical potentials given, which are in the middle of any range that is left free, and against the pure element for any added atoms. That with no reservoir has each cell at the potentials that favour it least, of those that the two crystals allow. A relaxation has settled once its forces are under 0.12 eV/Å and the next step promises under 0.03 eV, or once they are under 0.35 eV/Å and two steps have gained under 0.03 eV.", "check_against_measurements": {"summary": "This method failed its comparison with measurements on such contacts. Against published electron barriers of 13 contacts on GaN and AlN, it was 1.16 eV off (root mean square), though studies of n-type and p-type layers differ by more than that among themselves. Within one study, the difference between two contacts was 1.00 eV off, which is worse than the 0.42 eV of predicting none. AlGaN₂, BN, most compounds and interface energies are unchecked. That comparison came before the search was made to favour stoichiometric faces, and a rerun of most of its cases was still worse than predicting none. The calculated gaps of GaN and AlN are 3.15 and 5.61 eV, against a measured 3.43 (Liu et al., MRS Proceedings) and 6.02 (Physical Review B 82, 075208, 2010). So these values are this method's, and aren't known to be a real contact's.", "properties": {}}, "known_limit": "Where our DFT code holds a lanthanide's 4f shell in the core, it uses pslibrary's PAW files with an added f projector. That projector was set by agreement with VASP, so a repeat in VASP isn't wholly independent.", "notes": ["on this polar face the barrier is rough, as the potential's slope in the semiconductor's middle is followed in a straight line to the face", "the 4f electrons of Lu are held in the core, as for a trivalent atom", "every interface is clean and at 0 K; the search lets the outer 3 to 4 Å of each crystal mix, which for a reactive metal can take up most or all of the contact, as that may be only 11 Å thick", "the search is short and can miss the lowest arrangement, and the barriers have no image lowering or band bending", "the k-mesh is shifted to leave out the zone's centre, so states at a band's very edge aren't sampled; a negative barrier means that the Fermi level lies in the band, and its size is rough", "VASP supplied the band edges' small steps from the k-mesh to the true extrema, and the spin–orbit shift", "in choosing the cells, any more or less N than a stoichiometric face has was priced at whichever end of the semiconductor's range of chemical potentials favours it least", "the search could add or remove outer atoms, so the element that meets the contact needn't be the one that usually ends this face"], "electron_barrier_eV": 2.53, "hole_barrier_eV": 3.08, "hse06_band_gap_eV": 5.61, "interface_energy_J_per_m2": 1.89, "interface_energy_with_no_reservoir_J_per_m2": 1.95, "values_are": "means over the cells", "cells_without_a_result": 0, "barrier_standard_error_eV": 0.14, "barrier_standard_error_is": "from the 0.27 eV by which such a contact's cells usually scatter", "chemical_potentials_against_the_elements_eV": {"Al": -1.63, "N": -1.63, "Lu": -0.87, "Si": -0.87}, "cells": [{"contact_face": "(010)", "contact_strains_percent": [-1.0, -5.1], "area_angstrom2": 58.5, "formula": "Al63Lu20N63Si20", "electron_barrier_eV": 2.78, "hole_barrier_eV": 2.83, "interface_energy_J_per_m2": 1.59, "rough_electron_barrier_at_the_opposite_face_eV": 2.22, "k_mesh": [4, 4, 1], "largest_force_eV_per_angstrom": 0.019, "relaxation_settled": true, "thickest_mixed_layer_angstrom": 0.0, "contact_atoms": 40, "contact_atoms_over_3.6_angstrom_from_the_semiconductors": 24, "structure_from_the_learned_potential": {"lattice_angstrom": [[6.212, 5.38, 0.0], [-7.765, 2.69, 0.0], [-3.957, -0.064, 36.075]], "species": ["Lu", "Lu", "Lu", "Lu", "Lu", "Lu", "Lu", "Lu", "Si", "Si", "Si", "Si", "Al", "Al", "Al", "Al", "Al", "Al", "Al", "N", "N", "N", "N", "N", "N", "N", "Al", "Al", "Al", "Al", "Al", "Al", "Al", "N", "N", "N", "N", "N", "N", "N", "Al", "Al", "Al", "Al", "Al", "Al", "Al", "N", "N", "N", "N", "N", "N", "N", "Al", "Al", "Al", "Al", "Al", "Al", "Al", "N", "N", "N", "N", "N", "N", "N", "Al", "Al", "Al", "Al", "Al", "Al", "Al", "N", "N", "N", "N", "N", "N", "N", "Al", "Al", "Al", "Al", "Al", "Al", "Al", "N", "N", "N", "N", "N", "N", "N", "Al", "Al", "Al", "Al", "Al", "Al", "Al", "N", "N", "N", "N", "N", "N", "N", "Al", "Al", "Al", "Al", "Al", "Al", "Al", "N", "N", "N", "N", "N", "N", "N", "Al", "Al", "Al", "Al", "Al", "Al", "Al", "N", "N", "N", "N", "N", "N", "N", "Lu", "Lu", "Lu", "Lu", "Si", "Si", "Si", "Si", "Si", "Si", "Si", "Si", "Lu", "Lu", "Lu", "Lu", "Lu", "Lu", "Lu", "Lu", "Si", "Si", "Si", "Si", "Si", "Si", "Si", "Si"], "cartesian_positions_angstrom": [[0.75, 1.631, -15.425], [1.924, 4.991, -15.408], [-1.973, 6.333, -15.402], [-3.13, 2.97, -15.388], [0.485, 7.338, -13.187], [-4.488, 5.341, -13.127], [-0.601, 3.966, -13.106], [4.501, 5.997, -13.047], [0.786, 1.659, -12.63], [1.936, 5.048, -12.602], [-1.983, 6.276, -12.482], [-3.203, 2.905, -12.496], [-1.506, 8.046, -10.344], [1.505, 2.656, -10.329], [-1.629, 2.681, -10.302], [0.011, 5.443, -10.267], [3.029, 5.33, -10.275], [-3.032, 5.394, -10.181], [-4.59, 2.736, -10.183], [-1.571, 0.855, -9.796], [-0.045, 3.605, -9.771], [3.091, 3.53, -9.712], [-6.197, 3.57, -9.653], [1.554, 6.31, -9.627], [-1.514, 6.306, -9.575], [-3.074, 3.626, -9.559], [-1.551, 0.883, -7.79], [-0.012, 3.592, -7.782], [3.1, 3.569, -7.758], [-6.213, 3.584, -7.739], [1.549, 6.283, -7.717], [-1.54, 6.29, -7.692], [-3.097, 3.595, -7.677], [3.114, 5.37, -7.21], [1.539, 2.696, -7.204], [-1.539, 2.669, -7.196], [-0.006, 0.018, -7.172], [0.006, 5.365, -7.167], [-3.108, 5.395, -7.156], [-4.661, 2.694, -7.153], [-4.661, 2.691, -5.248], [-3.108, 5.387, -5.249], [-1.545, 2.68, -5.269], [0.003, 5.371, -5.255], [-0.002, 0.009, -5.26], [1.549, 2.693, -5.275], [3.111, 5.377, -5.275], [-6.214, 3.593, -4.689], [3.099, 3.588, -4.692], [-3.098, 3.585, -4.695], [-1.548, 6.28, -4.691], [-1.558, 0.893, -4.688], [-0.002, 3.58, -4.688], [1.557, 6.271, -4.693], [-6.212, 3.586, -2.781], [3.106, 3.586, -2.781], [-3.106, 3.586, -2.781], [-1.553, 6.276, -2.781], [-1.553, 0.897, -2.781], [0.0, 3.586, -2.781], [1.553, 6.276, -2.781], [-4.659, 2.69, -2.193], [-3.106, 5.38, -2.193], [-1.553, 2.69, -2.193], [0.0, 5.38, -2.193], [0.0, 0.0, -2.193], [1.553, 2.69, -2.193], [3.106, 5.38, -2.193], [-4.659, 2.69, -0.294], [-3.106, 5.38, -0.294], [-1.553, 2.69, -0.294], [0.0, 5.38, -0.294], [0.0, 0.0, -0.294], [1.553, 2.69, -0.294], [3.106, 5.38, -0.294], [-6.212, 3.586, 0.294], [3.106, 3.586, 0.294], [-3.106, 3.586, 0.294], [-1.553, 6.276, 0.294], [-1.553, 0.897, 0.294], [0.0, 3.586, 0.294], [1.553, 6.276, 0.294], [-6.212, 3.586, 2.193], [3.106, 3.586, 2.193], [-3.106, 3.586, 2.193], [-1.553, 6.276, 2.193], [-1.553, 0.897, 2.193], [0.0, 3.586, 2.193], [1.553, 6.276, 2.193], [-4.659, 2.69, 2.781], [-3.106, 5.38, 2.781], [-1.553, 2.69, 2.781], [0.0, 5.38, 2.781], [0.0, 0.0, 2.781], [1.553, 2.69, 2.781], [3.106, 5.38, 2.781], [-4.661, 2.689, 4.679], [-3.105, 5.384, 4.675], [-1.553, 2.685, 4.675], [-0.002, 5.376, 4.676], [0.003, 0.006, 4.673], [1.557, 2.692, 4.675], [3.109, 5.376, 4.674], [-6.214, 3.594, 5.283], [3.107, 3.588, 5.29], [-3.104, 3.588, 5.268], [-1.554, 6.286, 5.273], [-1.553, 0.89, 5.286], [-0.0, 3.579, 5.276], [1.555, 6.267, 5.27], [-3.109, 3.588, 7.151], [1.549, 6.258, 7.154], [-1.557, 6.299, 7.159], [-0.002, 3.57, 7.163], [-6.212, 3.607, 7.177], [-1.547, 0.885, 7.178], [3.113, 3.591, 7.186], [-4.663, 2.674, 7.722], [-0.023, 5.367, 7.734], [-1.566, 2.677, 7.763], [-3.091, 5.38, 7.768], [3.109, 5.384, 7.806], [1.561, 2.713, 7.809], [0.015, 0.017, 7.81], [-4.675, 2.624, 9.58], [-0.085, 5.334, 9.592], [-1.633, 2.67, 9.629], [-3.05, 5.362, 9.652], [3.068, 5.4, 9.696], [1.584, 2.748, 9.718], [-7.674, 2.743, 9.722], [1.457, 6.223, 10.24], [-3.174, 3.561, 10.261], [-0.066, 3.558, 10.3], [-6.097, 3.648, 10.309], [-1.544, 6.325, 10.352], [3.212, 3.597, 10.362], [-1.52, 0.891, 10.4], [4.554, 4.55, 12.05], [-4.583, 4.041, 12.048], [-0.6, 2.518, 12.268], [0.502, 5.98, 12.274], [-3.19, 1.567, 13.321], [-2.018, 4.88, 13.328], [1.872, 3.608, 13.332], [-7.034, 2.904, 13.352], [-1.455, 6.595, 14.85], [1.248, 1.922, 14.863], [2.411, 5.287, 14.879], [-2.617, 3.238, 14.882], [-3.978, 5.608, 15.432], [-5.14, 2.258, 15.461], [-1.262, 0.882, 15.461], [-0.095, 4.256, 15.484], [-1.456, 6.608, 17.726], [2.425, 5.266, 17.727], [1.262, 1.902, 17.728], [-2.622, 3.248, 17.73], [-1.26, 0.893, 18.386], [-5.149, 2.238, 18.399], [-0.096, 4.256, 18.402], [-3.984, 5.598, 18.383], [4.363, 4.588, 19.989], [0.485, 5.936, 20.017], [-0.679, 2.566, 20.002], [-4.567, 3.924, 20.011]]}, "structure_relaxed_in_r2scan": {"lattice_angstrom": [[6.212, 5.38, 0.0], [-7.765, 2.69, 0.0], [-3.983, -0.069, 36.088]], "species": ["Lu", "Lu", "Lu", "Lu", "Lu", "Lu", "Lu", "Lu", "Si", "Si", "Si", "Si", "Al", "Al", "Al", "Al", "Al", "Al", "Al", "N", "N", "N", "N", "N", "N", "N", "Al", "Al", "Al", "Al", "Al", "Al", "Al", "N", "N", "N", "N", "N", "N", "N", "Al", "Al", "Al", "Al", "Al", "Al", "Al", "N", "N", "N", "N", "N", "N", "N", "Al", "Al", "Al", "Al", "Al", "Al", "Al", "N", "N", "N", "N", "N", "N", "N", "Al", "Al", "Al", "Al", "Al", "Al", "Al", "N", "N", "N", "N", "N", "N", "N", "Al", "Al", "Al", "Al", "Al", "Al", "Al", "N", "N", "N", "N", "N", "N", "N", "Al", "Al", "Al", "Al", "Al", "Al", "Al", "N", "N", "N", "N", "N", "N", "N", "Al", "Al", "Al", "Al", "Al", "Al", "Al", "N", "N", "N", "N", "N", "N", "N", "Al", "Al", "Al", "Al", "Al", "Al", "Al", "N", "N", "N", "N", "N", "N", "N", "Lu", "Lu", "Lu", "Lu", "Si", "Si", "Si", "Si", "Si", "Si", "Si", "Si", "Lu", "Lu", "Lu", "Lu", "Lu", "Lu", "Lu", "Lu", "Si", "Si", "Si", "Si", "Si", "Si", "Si", "Si"], "cartesian_positions_angstrom": [[0.772, 1.613, -15.426], [1.944, 4.971, -15.414], [-1.945, 6.334, -15.406], [-3.106, 2.972, -15.395], [0.501, 7.329, -13.199], [-4.463, 5.344, -13.159], [-0.568, 3.977, -13.132], [4.547, 6.005, -13.086], [0.823, 1.683, -12.61], [1.989, 5.05, -12.622], [-1.968, 6.281, -12.458], [-3.17, 2.888, -12.52], [-1.516, 8.046, -10.342], [1.504, 2.649, -10.339], [-1.618, 2.685, -10.325], [0.005, 5.445, -10.287], [3.024, 5.331, -10.311], [-3.024, 5.408, -10.202], [-4.581, 2.737, -10.21], [-1.576, 0.86, -9.785], [-0.037, 3.608, -9.756], [3.091, 3.532, -9.715], [-6.194, 3.562, -9.655], [1.551, 6.313, -9.637], [-1.515, 6.309, -9.56], [-3.073, 3.634, -9.571], [-1.555, 0.882, -7.815], [-0.014, 3.593, -7.803], [3.098, 3.568, -7.785], [-6.214, 3.579, -7.759], [1.547, 6.284, -7.744], [-1.545, 6.289, -7.701], [-3.1, 3.597, -7.704], [3.109, 5.37, -7.203], [1.538, 2.694, -7.198], [-1.543, 2.671, -7.19], [-0.01, 0.019, -7.162], [0.006, 5.367, -7.158], [-3.113, 5.394, -7.146], [-4.661, 2.693, -7.149], [-4.662, 2.69, -5.257], [-3.111, 5.386, -5.255], [-1.547, 2.68, -5.278], [0.003, 5.371, -5.262], [-0.005, 0.01, -5.266], [1.547, 2.693, -5.284], [3.109, 5.377, -5.285], [-6.213, 3.592, -4.682], [3.098, 3.589, -4.684], [-3.1, 3.585, -4.686], [-1.55, 6.28, -4.683], [-1.559, 0.895, -4.681], [-0.002, 3.581, -4.681], [1.556, 6.272, -4.684], [-6.212, 3.586, -2.781], [3.106, 3.586, -2.781], [-3.106, 3.586, -2.781], [-1.553, 6.276, -2.781], [-1.553, 0.897, -2.781], [0.0, 3.586, -2.781], [1.553, 6.276, -2.781], [-4.659, 2.69, -2.193], [-3.106, 5.38, -2.193], [-1.553, 2.69, -2.193], [0.0, 5.38, -2.193], [0.0, 0.0, -2.193], [1.553, 2.69, -2.193], [3.106, 5.38, -2.193], [-4.659, 2.69, -0.294], [-3.106, 5.38, -0.294], [-1.553, 2.69, -0.294], [0.0, 5.38, -0.294], [0.0, 0.0, -0.294], [1.553, 2.69, -0.294], [3.106, 5.38, -0.294], [-6.212, 3.586, 0.294], [3.106, 3.586, 0.294], [-3.106, 3.586, 0.294], [-1.553, 6.276, 0.294], [-1.553, 0.897, 0.294], [0.0, 3.586, 0.294], [1.553, 6.276, 0.294], [-6.212, 3.586, 2.193], [3.106, 3.586, 2.193], [-3.106, 3.586, 2.193], [-1.553, 6.276, 2.193], [-1.553, 0.897, 2.193], [0.0, 3.586, 2.193], [1.553, 6.276, 2.193], [-4.659, 2.69, 2.781], [-3.106, 5.38, 2.781], [-1.553, 2.69, 2.781], [0.0, 5.38, 2.781], [0.0, 0.0, 2.781], [1.553, 2.69, 2.781], [3.106, 5.38, 2.781], [-4.661, 2.691, 4.688], [-3.105, 5.385, 4.682], [-1.554, 2.686, 4.681], [-0.003, 5.377, 4.683], [0.003, 0.008, 4.68], [1.557, 2.693, 4.681], [3.109, 5.377, 4.68], [-6.213, 3.596, 5.275], [3.107, 3.589, 5.281], [-3.103, 3.59, 5.259], [-1.553, 6.288, 5.263], [-1.553, 0.893, 5.276], [-0.001, 3.58, 5.265], [1.555, 6.268, 5.26], [-3.107, 3.591, 7.156], [1.551, 6.259, 7.156], [-1.557, 6.302, 7.162], [-0.0, 3.57, 7.164], [-6.212, 3.611, 7.185], [-1.545, 0.886, 7.182], [3.114, 3.594, 7.192], [-4.662, 2.675, 7.696], [-0.022, 5.366, 7.708], [-1.563, 2.679, 7.746], [-3.09, 5.383, 7.749], [3.111, 5.388, 7.788], [1.561, 2.719, 7.793], [0.015, 0.019, 7.791], [-4.676, 2.626, 9.57], [-0.084, 5.336, 9.576], [-1.633, 2.676, 9.628], [-3.05, 5.364, 9.655], [3.073, 5.409, 9.699], [1.587, 2.752, 9.73], [-7.674, 2.74, 9.728], [1.454, 6.227, 10.209], [-3.178, 3.562, 10.223], [-0.066, 3.567, 10.291], [-6.095, 3.646, 10.271], [-1.534, 6.32, 10.315], [3.217, 3.603, 10.334], [-1.514, 0.896, 10.38], [4.52, 4.547, 12.053], [-4.577, 4.0, 12.048], [-0.608, 2.508, 12.251], [0.482, 5.945, 12.238], [-3.2, 1.546, 13.317], [-2.035, 4.874, 13.322], [1.876, 3.581, 13.325], [-7.034, 2.887, 13.338], [-1.457, 6.586, 14.873], [1.255, 1.9, 14.891], [2.415, 5.266, 14.909], [-2.626, 3.227, 14.905], [-3.979, 5.592, 15.476], [-5.146, 2.229, 15.499], [-1.262, 0.875, 15.487], [-0.102, 4.237, 15.506], [-1.462, 6.592, 17.755], [2.418, 5.251, 17.758], [1.257, 1.889, 17.76], [-2.63, 3.226, 17.76], [-1.267, 0.875, 18.396], [-5.152, 2.227, 18.43], [-0.101, 4.244, 18.417], [-3.988, 5.582, 18.401], [4.362, 4.576, 20.009], [0.478, 5.921, 20.048], [-0.679, 2.554, 20.021], [-4.574, 3.91, 20.042]]}}, {"contact_face": "(111)", "contact_strains_percent": [2.6, -4.1], "area_angstrom2": 58.5, "formula": "Al63Lu20N63Si19", "electron_barrier_eV": 2.46, "hole_barrier_eV": 3.15, "interface_energy_J_per_m2": 1.88, "rough_electron_barrier_at_the_opposite_face_eV": 2.09, "k_mesh": [6, 4, 1], "largest_force_eV_per_angstrom": 0.038, "relaxation_settled": true, "thickest_mixed_layer_angstrom": 0.0, "contact_atoms": 39, "contact_atoms_over_3.6_angstrom_from_the_semiconductors": 24, "structure_from_the_learned_potential": {"lattice_angstrom": [[4.659, 2.69, 0.0], [-7.765, 8.069, 0.0], [1.052, -4.331, 36.024]], "species": ["Lu", "Lu", "Si", "Si", "Lu", "Lu", "Si", "Si", "Lu", "Lu", "Si", "Si", "Al", "Al", "Al", "Al", "Al", "Al", "Al", "N", "N", "N", "N", "N", "N", "N", "Al", "Al", "Al", "Al", "Al", "Al", "Al", "N", "N", "N", "N", "N", "N", "N", "Al", "Al", "Al", "Al", "Al", "Al", "Al", "N", "N", "N", "N", "N", "N", "N", "Al", "Al", "Al", "Al", "Al", "Al", "Al", "N", "N", "N", "N", "N", "N", "N", "Al", "Al", "Al", "Al", "Al", "Al", "Al", "N", "N", "N", "N", "N", "N", "N", "Al", "Al", "Al", "Al", "Al", "Al", "Al", "N", "N", "N", "N", "N", "N", "N", "Al", "Al", "Al", "Al", "Al", "Al", "Al", "N", "N", "N", "N", "N", "N", "N", "Al", "Al", "Al", "Al", "Al", "Al", "Al", "N", "N", "N", "N", "N", "N", "N", "Al", "Al", "Al", "Al", "Al", "Al", "Al", "N", "N", "N", "N", "N", "N", "N", "Lu", "Si", "Lu", "Lu", "Lu", "Si", "Si", "Si", "Si", "Lu", "Lu", "Lu", "Lu", "Si", "Si", "Si", "Si", "Lu", "Lu", "Lu", "Lu", "Si", "Si", "Si", "Si", "Lu", "Lu"], "cartesian_positions_angstrom": [[-5.546, 8.688, -15.329], [-1.635, 4.659, -15.226], [4.211, 2.553, -15.212], [0.336, 6.624, -15.125], [-0.274, 2.104, -13.206], [-4.105, 6.24, -13.179], [-1.442, 7.091, -13.083], [2.333, 2.89, -12.926], [-3.037, 9.348, -12.778], [1.141, 5.512, -12.731], [-5.706, 8.515, -12.563], [-1.52, 4.72, -12.345], [-1.512, 8.011, -10.35], [1.567, 2.732, -10.299], [-1.541, 2.681, -10.264], [-4.681, 8.102, -10.286], [-3.051, 5.308, -10.267], [0.047, 0.146, -10.2], [-0.13, 5.294, -10.065], [-3.06, 9.02, -9.864], [-4.626, 6.262, -9.788], [-3.173, 3.511, -9.691], [3.106, 3.599, -9.626], [1.6, 0.966, -9.598], [-1.604, 6.303, -9.588], [-0.003, 3.523, -9.566], [-3.087, 8.986, -7.802], [-4.647, 6.273, -7.793], [-3.121, 3.561, -7.726], [3.099, 3.59, -7.716], [1.574, 0.923, -7.712], [-1.576, 6.29, -7.693], [0.001, 3.552, -7.675], [-4.622, 8.066, -7.23], [-1.549, 8.1, -7.21], [-7.752, 8.069, -7.201], [-3.126, 5.362, -7.192], [-0.019, 5.37, -7.173], [-1.571, 2.685, -7.151], [1.566, 2.694, -7.124], [-4.644, 8.066, -5.281], [-3.116, 5.376, -5.264], [-1.553, 8.085, -5.273], [-1.559, 2.687, -5.242], [-0.005, 5.379, -5.252], [0.006, -0.005, -5.267], [1.561, 2.688, -5.232], [1.563, 0.885, -4.7], [-4.66, 6.279, -4.699], [-3.105, 8.966, -4.697], [-3.113, 3.587, -4.687], [-1.561, 6.284, -4.708], [3.116, 3.584, -4.683], [-0.002, 3.586, -4.686], [1.553, 0.897, -2.781], [-4.659, 6.276, -2.781], [-3.106, 8.966, -2.781], [-3.106, 3.586, -2.781], [-1.553, 6.276, -2.781], [3.106, 3.586, -2.781], [0.0, 3.586, -2.781], [-4.659, 8.069, -2.193], [-3.106, 5.38, -2.193], [-1.553, 8.069, -2.193], [-1.553, 2.69, -2.193], [0.0, 5.38, -2.193], [0.0, 0.0, -2.193], [1.553, 2.69, -2.193], [-4.659, 8.069, -0.294], [-3.106, 5.38, -0.294], [-1.553, 8.069, -0.294], [-1.553, 2.69, -0.294], [0.0, 5.38, -0.294], [0.0, 0.0, -0.294], [1.553, 2.69, -0.294], [1.553, 0.897, 0.294], [-4.659, 6.276, 0.294], [-3.106, 8.966, 0.294], [-3.106, 3.586, 0.294], [-1.553, 6.276, 0.294], [3.106, 3.586, 0.294], [0.0, 3.586, 0.294], [1.553, 0.897, 2.193], [-4.659, 6.276, 2.193], [-3.106, 8.966, 2.193], [-3.106, 3.586, 2.193], [-1.553, 6.276, 2.193], [3.106, 3.586, 2.193], [0.0, 3.586, 2.193], [-4.659, 8.069, 2.781], [-3.106, 5.38, 2.781], [-1.553, 8.069, 2.781], [-1.553, 2.69, 2.781], [0.0, 5.38, 2.781], [0.0, 0.0, 2.781], [1.553, 2.69, 2.781], [-4.656, 8.066, 4.668], [-3.1, 5.376, 4.678], [-1.548, 8.069, 4.665], [-1.557, 2.691, 4.678], [0.006, 5.38, 4.682], [-0.005, 0.001, 4.675], [1.55, 2.694, 4.673], [1.555, 0.896, 5.262], [-4.656, 6.271, 5.278], [-3.101, 8.958, 5.271], [-3.105, 3.589, 5.302], [-1.549, 6.282, 5.28], [3.1, 3.589, 5.285], [-0.006, 3.584, 5.283], [1.551, 0.896, 7.136], [-3.097, 8.951, 7.149], [-1.539, 6.294, 7.163], [-4.645, 6.27, 7.16], [-0.024, 3.573, 7.173], [3.089, 3.599, 7.179], [-3.098, 3.592, 7.208], [-3.104, 10.745, 7.723], [-4.664, 8.06, 7.756], [-0.013, 5.37, 7.774], [1.536, 2.676, 7.771], [-3.079, 5.412, 7.788], [-1.535, 8.085, 7.816], [-1.561, 2.688, 7.828], [-3.14, 10.694, 9.565], [-4.647, 8.032, 9.616], [0.005, 5.345, 9.64], [1.524, 2.704, 9.644], [-3.003, 5.426, 9.668], [-1.536, 8.14, 9.706], [-1.596, 2.693, 9.767], [-6.239, 8.914, 10.206], [3.111, 3.529, 10.231], [-3.175, 3.649, 10.242], [-3.158, 8.944, 10.298], [-0.004, 3.578, 10.346], [-4.561, 6.276, 10.407], [-1.48, 6.361, 10.418], [0.112, 7.046, 11.946], [-6.089, 8.943, 12.01], [3.616, 2.89, 12.29], [-3.46, 7.57, 12.308], [0.224, 3.482, 12.602], [-6.223, 6.8, 13.03], [-2.37, 2.68, 13.124], [0.543, 5.707, 14.62], [-3.245, 9.74, 14.709], [-5.932, 9.04, 14.852], [-2.089, 4.944, 14.853], [3.094, 4.138, 15.483], [-0.743, 8.199, 15.35], [-3.424, 7.461, 15.51], [0.41, 3.42, 15.613], [-5.102, 7.817, 17.322], [-1.256, 3.763, 17.336], [0.73, 5.725, 17.51], [-3.127, 9.767, 17.536], [1.253, 2.226, 18.081], [-2.619, 6.278, 18.022], [-5.297, 5.544, 18.207], [-1.418, 1.483, 18.295], [-2.304, 8.574, 19.983], [1.569, 4.552, 19.996], [-1.104, 3.81, 20.212], [-4.977, 7.827, 20.252]]}, "structure_relaxed_in_r2scan": {"lattice_angstrom": [[4.659, 2.69, 0.0], [-7.765, 8.069, 0.0], [1.221, -4.242, 36.093]], "species": ["Lu", "Lu", "Si", "Si", "Lu", "Lu", "Si", "Si", "Lu", "Lu", "Si", "Si", "Al", "Al", "Al", "Al", "Al", "Al", "Al", "N", "N", "N", "N", "N", "N", "N", "Al", "Al", "Al", "Al", "Al", "Al", "Al", "N", "N", "N", "N", "N", "N", "N", "Al", "Al", "Al", "Al", "Al", "Al", "Al", "N", "N", "N", "N", "N", "N", "N", "Al", "Al", "Al", "Al", "Al", "Al", "Al", "N", "N", "N", "N", "N", "N", "N", "Al", "Al", "Al", "Al", "Al", "Al", "Al", "N", "N", "N", "N", "N", "N", "N", "Al", "Al", "Al", "Al", "Al", "Al", "Al", "N", "N", "N", "N", "N", "N", "N", "Al", "Al", "Al", "Al", "Al", "Al", "Al", "N", "N", "N", "N", "N", "N", "N", "Al", "Al", "Al", "Al", "Al", "Al", "Al", "N", "N", "N", "N", "N", "N", "N", "Al", "Al", "Al", "Al", "Al", "Al", "Al", "N", "N", "N", "N", "N", "N", "N", "Lu", "Si", "Lu", "Lu", "Lu", "Si", "Si", "Si", "Si", "Lu", "Lu", "Lu", "Lu", "Si", "Si", "Si", "Si", "Lu", "Lu", "Lu", "Lu", "Si", "Si", "Si", "Si", "Lu", "Lu"], "cartesian_positions_angstrom": [[-5.604, 8.678, -15.346], [-1.691, 4.638, -15.259], [4.164, 2.531, -15.238], [0.294, 6.609, -15.133], [-0.246, 2.098, -13.18], [-4.037, 6.268, -13.24], [-1.366, 7.087, -13.136], [2.369, 2.899, -12.904], [-2.96, 9.38, -12.811], [1.225, 5.569, -12.74], [-5.598, 8.511, -12.599], [-1.442, 4.755, -12.402], [-1.515, 8.024, -10.367], [1.55, 2.712, -10.285], [-1.535, 2.657, -10.319], [-4.678, 8.093, -10.299], [-3.056, 5.331, -10.31], [0.028, 0.158, -10.272], [-0.136, 5.296, -10.125], [-3.062, 9.029, -9.841], [-4.628, 6.262, -9.756], [-3.171, 3.52, -9.728], [3.091, 3.586, -9.615], [1.59, 0.942, -9.59], [-1.597, 6.307, -9.594], [-0.018, 3.536, -9.573], [-3.086, 8.993, -7.838], [-4.646, 6.273, -7.816], [-3.12, 3.561, -7.779], [3.096, 3.586, -7.737], [1.569, 0.915, -7.727], [-1.572, 6.292, -7.722], [-0.006, 3.558, -7.703], [-4.62, 8.068, -7.214], [-1.551, 8.1, -7.198], [-7.757, 8.068, -7.178], [-3.12, 5.36, -7.189], [-0.014, 5.377, -7.166], [-1.576, 2.687, -7.146], [1.557, 2.692, -7.119], [-4.642, 8.067, -5.291], [-3.115, 5.374, -5.279], [-1.554, 8.085, -5.285], [-1.562, 2.689, -5.255], [-0.004, 5.382, -5.265], [0.004, -0.006, -5.274], [1.557, 2.689, -5.242], [1.563, 0.886, -4.688], [-4.658, 6.278, -4.69], [-3.104, 8.966, -4.683], [-3.113, 3.588, -4.675], [-1.561, 6.283, -4.697], [3.114, 3.586, -4.673], [-0.004, 3.588, -4.676], [1.553, 0.897, -2.781], [-4.659, 6.276, -2.781], [-3.106, 8.966, -2.781], [-3.106, 3.586, -2.781], [-1.553, 6.276, -2.781], [3.106, 3.586, -2.781], [0.0, 3.586, -2.781], [-4.659, 8.069, -2.193], [-3.106, 5.38, -2.193], [-1.553, 8.069, -2.193], [-1.553, 2.69, -2.193], [0.0, 5.38, -2.193], [0.0, 0.0, -2.193], [1.553, 2.69, -2.193], [-4.659, 8.069, -0.294], [-3.106, 5.38, -0.294], [-1.553, 8.069, -0.294], [-1.553, 2.69, -0.294], [0.0, 5.38, -0.294], [0.0, 0.0, -0.294], [1.553, 2.69, -0.294], [1.553, 0.897, 0.294], [-4.659, 6.276, 0.294], [-3.106, 8.966, 0.294], [-3.106, 3.586, 0.294], [-1.553, 6.276, 0.294], [3.106, 3.586, 0.294], [0.0, 3.586, 0.294], [1.553, 0.897, 2.193], [-4.659, 6.276, 2.193], [-3.106, 8.966, 2.193], [-3.106, 3.586, 2.193], [-1.553, 6.276, 2.193], [3.106, 3.586, 2.193], [0.0, 3.586, 2.193], [-4.659, 8.069, 2.781], [-3.106, 5.38, 2.781], [-1.553, 8.069, 2.781], [-1.553, 2.69, 2.781], [0.0, 5.38, 2.781], [0.0, 0.0, 2.781], [1.553, 2.69, 2.781], [-4.659, 8.065, 4.676], [-3.101, 5.372, 4.684], [-1.551, 8.067, 4.671], [-1.561, 2.689, 4.687], [0.004, 5.378, 4.69], [-0.008, -0.001, 4.684], [1.548, 2.691, 4.682], [1.552, 0.894, 5.254], [-4.657, 6.269, 5.259], [-3.103, 8.956, 5.26], [-3.107, 3.587, 5.295], [-1.551, 6.281, 5.265], [3.098, 3.587, 5.276], [-0.008, 3.581, 5.272], [1.544, 0.891, 7.145], [-3.1, 8.948, 7.156], [-1.541, 6.289, 7.162], [-4.646, 6.266, 7.152], [-0.028, 3.568, 7.178], [3.085, 3.593, 7.187], [-3.101, 3.589, 7.222], [-3.112, 10.741, 7.708], [-4.668, 8.052, 7.721], [-0.018, 5.364, 7.75], [1.531, 2.674, 7.752], [-3.084, 5.413, 7.762], [-1.532, 8.08, 7.78], [-1.563, 2.681, 7.81], [-3.15, 10.686, 9.577], [-4.652, 8.025, 9.6], [-0.004, 5.341, 9.639], [1.518, 2.695, 9.65], [-3.011, 5.428, 9.667], [-1.539, 8.129, 9.698], [-1.606, 2.689, 9.778], [-6.24, 8.903, 10.155], [3.102, 3.525, 10.22], [-3.186, 3.651, 10.191], [-3.161, 8.924, 10.233], [-0.009, 3.574, 10.326], [-4.565, 6.275, 10.376], [-1.484, 6.353, 10.372], [0.084, 7.04, 11.933], [-6.126, 8.954, 11.982], [3.549, 2.932, 12.317], [-3.529, 7.592, 12.304], [0.202, 3.471, 12.591], [-6.278, 6.802, 13.002], [-2.42, 2.721, 13.069], [0.518, 5.736, 14.624], [-3.28, 9.777, 14.71], [-5.957, 9.058, 14.854], [-2.121, 4.949, 14.856], [3.07, 4.178, 15.483], [-0.759, 8.235, 15.352], [-3.438, 7.481, 15.494], [0.409, 3.427, 15.585], [-5.072, 7.881, 17.339], [-1.226, 3.816, 17.344], [0.767, 5.758, 17.506], [-3.076, 9.803, 17.552], [1.305, 2.298, 18.1], [-2.569, 6.347, 18.029], [-5.238, 5.596, 18.229], [-1.353, 1.531, 18.296], [-2.213, 8.67, 20.04], [1.666, 4.651, 20.024], [-0.979, 3.86, 20.229], [-4.855, 7.88, 20.29]]}}, {"contact_face": "(111)", "contact_strains_percent": [1.7, -3.3], "area_angstrom2": 58.5, "formula": "Al63Lu20N63Si19", "electron_barrier_eV": 2.42, "hole_barrier_eV": 3.19, "interface_energy_J_per_m2": 1.98, "rough_electron_barrier_at_the_opposite_face_eV": 1.87, "k_mesh": [6, 4, 1], "largest_force_eV_per_angstrom": 0.099, "relaxation_settled": true, "thickest_mixed_layer_angstrom": 0.0, "contact_atoms": 39, "contact_atoms_over_3.6_angstrom_from_the_semiconductors": 24, "structure_from_the_learned_potential": {"lattice_angstrom": [[4.659, 2.69, 0.0], [-7.765, 8.069, 0.0], [-1.26, -2.018, 36.05]], "species": ["Lu", "Lu", "Si", "Si", "Lu", "Si", "Lu", "Si", "Lu", "Lu", "Si", "Si", "Al", "Al", "Al", "Al", "Al", "Al", "Al", "N", "N", "N", "N", "N", "N", "N", "Al", "Al", "Al", "Al", "Al", "Al", "Al", "N", "N", "N", "N", "N", "N", "N", "Al", "Al", "Al", "Al", "Al", "Al", "Al", "N", "N", "N", "N", "N", "N", "N", "Al", "Al", "Al", "Al", "Al", "Al", "Al", "N", "N", "N", "N", "N", "N", "N", "Al", "Al", "Al", "Al", "Al", "Al", "Al", "N", "N", "N", "N", "N", "N", "N", "Al", "Al", "Al", "Al", "Al", "Al", "Al", "N", "N", "N", "N", "N", "N", "N", "Al", "Al", "Al", "Al", "Al", "Al", "Al", "N", "N", "N", "N", "N", "N", "N", "Al", "Al", "Al", "Al", "Al", "Al", "Al", "N", "N", "N", "N", "N", "N", "N", "Al", "Al", "Al", "Al", "Al", "Al", "Al", "N", "N", "N", "N", "N", "N", "N", "Si", "Lu", "Si", "Lu", "Lu", "Lu", "Si", "Si", "Lu", "Si", "Lu", "Lu", "Lu", "Si", "Si", "Si", "Si", "Lu", "Lu", "Lu", "Lu", "Si", "Si", "Si", "Si", "Lu", "Lu"], "cartesian_positions_angstrom": [[1.099, 3.677, -15.333], [-5.117, 6.35, -15.244], [1.219, 0.783, -15.232], [-0.27, 6.214, -15.148], [-0.871, 1.702, -13.316], [-2.707, 9.956, -13.211], [-2.414, 7.065, -13.144], [-0.984, 4.508, -12.907], [-5.351, 9.191, -12.793], [-3.597, 3.809, -12.714], [1.221, 3.623, -12.566], [-5.025, 6.332, -12.342], [-3.097, 10.724, -10.363], [-1.571, 2.711, -10.372], [-3.148, 5.459, -10.253], [-0.092, 5.31, -10.196], [1.527, 2.752, -10.218], [-4.583, 7.957, -10.173], [-1.47, 8.097, -10.167], [-6.168, 8.957, -9.824], [-3.168, 3.592, -9.804], [3.143, 3.597, -9.716], [-3.072, 8.964, -9.675], [-1.575, 6.289, -9.643], [-0.056, 3.56, -9.611], [-4.629, 6.258, -9.458], [-6.199, 8.965, -7.784], [-3.118, 3.586, -7.778], [3.124, 3.595, -7.778], [-3.096, 8.975, -7.729], [-1.565, 6.279, -7.705], [-0.021, 3.577, -7.715], [-4.65, 6.268, -7.608], [1.565, 2.684, -7.226], [0.018, 0.014, -7.209], [-1.58, 2.684, -7.195], [0.001, 5.383, -7.195], [-4.658, 8.096, -7.171], [-3.087, 5.35, -7.146], [-1.57, 8.063, -7.138], [-4.66, 8.087, -5.25], [-3.094, 5.363, -5.238], [-1.563, 8.066, -5.234], [-1.562, 2.684, -5.269], [0.005, 5.379, -5.263], [0.005, 0.009, -5.271], [1.559, 2.687, -5.28], [1.55, 0.902, -4.693], [-4.655, 6.28, -4.702], [-3.108, 8.978, -4.688], [-3.106, 3.576, -4.682], [-1.548, 6.271, -4.684], [3.106, 3.583, -4.703], [0.0, 3.58, -4.712], [1.553, 0.897, -2.781], [-4.659, 6.276, -2.781], [-3.106, 8.966, -2.781], [-3.106, 3.586, -2.781], [-1.553, 6.276, -2.781], [3.106, 3.586, -2.781], [0.0, 3.586, -2.781], [-4.659, 8.069, -2.193], [-3.106, 5.38, -2.193], [-1.553, 8.069, -2.193], [-1.553, 2.69, -2.193], [0.0, 5.38, -2.193], [0.0, 0.0, -2.193], [1.553, 2.69, -2.193], [-4.659, 8.069, -0.294], [-3.106, 5.38, -0.294], [-1.553, 8.069, -0.294], [-1.553, 2.69, -0.294], [0.0, 5.38, -0.294], [0.0, 0.0, -0.294], [1.553, 2.69, -0.294], [1.553, 0.897, 0.294], [-4.659, 6.276, 0.294], [-3.106, 8.966, 0.294], [-3.106, 3.586, 0.294], [-1.553, 6.276, 0.294], [3.106, 3.586, 0.294], [0.0, 3.586, 0.294], [1.553, 0.897, 2.193], [-4.659, 6.276, 2.193], [-3.106, 8.966, 2.193], [-3.106, 3.586, 2.193], [-1.553, 6.276, 2.193], [3.106, 3.586, 2.193], [0.0, 3.586, 2.193], [-4.659, 8.069, 2.781], [-3.106, 5.38, 2.781], [-1.553, 8.069, 2.781], [-1.553, 2.69, 2.781], [0.0, 5.38, 2.781], [0.0, 0.0, 2.781], [1.553, 2.69, 2.781], [-4.662, 8.07, 4.667], [-3.103, 5.379, 4.674], [-1.554, 8.064, 4.67], [-1.549, 2.689, 4.679], [0.001, 5.38, 4.678], [-0.002, 0.003, 4.674], [1.556, 2.694, 4.67], [1.552, 0.904, 5.279], [-4.662, 6.276, 5.268], [-3.11, 8.964, 5.266], [-3.104, 3.585, 5.278], [-1.553, 6.274, 5.293], [3.105, 3.585, 5.296], [0.007, 3.584, 5.288], [-3.11, 8.962, 7.14], [-4.669, 6.269, 7.146], [-3.106, 3.59, 7.163], [1.552, 0.912, 7.158], [0.015, 3.586, 7.176], [3.111, 3.587, 7.189], [-1.56, 6.274, 7.19], [-4.67, 8.067, 7.762], [-7.743, 8.055, 7.765], [-1.544, 2.699, 7.776], [0.009, 5.372, 7.783], [-1.567, 8.089, 7.774], [-3.13, 5.379, 7.779], [1.562, 2.687, 7.842], [-4.695, 8.047, 9.618], [-3.064, 10.692, 9.623], [-1.576, 2.693, 9.644], [0.013, 5.439, 9.66], [-1.616, 8.101, 9.651], [-3.116, 5.364, 9.667], [1.645, 2.699, 9.747], [-1.573, 6.302, 10.176], [3.222, 3.603, 10.264], [-3.086, 3.586, 10.302], [0.006, 3.59, 10.317], [-4.694, 6.281, 10.3], [-3.191, 8.937, 10.342], [-6.203, 8.952, 10.428], [-0.172, 4.08, 12.073], [-0.114, 1.371, 12.08], [-4.573, 6.102, 12.214], [-1.675, 6.616, 12.321], [-4.514, 8.99, 12.323], [-3.026, 3.569, 12.622], [1.867, 3.314, 13.061], [1.194, 1.621, 14.63], [-6.363, 6.836, 14.644], [-0.334, 7.006, 14.765], [-0.23, 4.182, 14.885], [3.206, 3.684, 15.412], [-3.017, 6.358, 15.409], [-4.388, 8.896, 15.447], [-2.882, 3.521, 15.61], [-5.147, 7.353, 17.266], [1.084, 4.644, 17.378], [-0.323, 7.178, 17.553], [1.241, 1.79, 17.469], [-3.144, 9.385, 17.999], [-1.583, 4.012, 18.109], [-2.997, 6.54, 18.248], [3.243, 3.846, 18.226], [-3.702, 5.0, 20.05], [2.493, 2.308, 19.944], [1.142, 4.851, 20.254], [-5.133, 7.503, 20.163]]}, "structure_relaxed_in_r2scan": {"lattice_angstrom": [[4.659, 2.69, 0.0], [-7.765, 8.069, 0.0], [-1.333, -1.647, 36.114]], "species": ["Lu", "Lu", "Si", "Si", "Lu", "Si", "Lu", "Si", "Lu", "Lu", "Si", "Si", "Al", "Al", "Al", "Al", "Al", "Al", "Al", "N", "N", "N", "N", "N", "N", "N", "Al", "Al", "Al", "Al", "Al", "Al", "Al", "N", "N", "N", "N", "N", "N", "N", "Al", "Al", "Al", "Al", "Al", "Al", "Al", "N", "N", "N", "N", "N", "N", "N", "Al", "Al", "Al", "Al", "Al", "Al", "Al", "N", "N", "N", "N", "N", "N", "N", "Al", "Al", "Al", "Al", "Al", "Al", "Al", "N", "N", "N", "N", "N", "N", "N", "Al", "Al", "Al", "Al", "Al", "Al", "Al", "N", "N", "N", "N", "N", "N", "N", "Al", "Al", "Al", "Al", "Al", "Al", "Al", "N", "N", "N", "N", "N", "N", "N", "Al", "Al", "Al", "Al", "Al", "Al", "Al", "N", "N", "N", "N", "N", "N", "N", "Al", "Al", "Al", "Al", "Al", "Al", "Al", "N", "N", "N", "N", "N", "N", "N", "Si", "Lu", "Si", "Lu", "Lu", "Lu", "Si", "Si", "Lu", "Si", "Lu", "Lu", "Lu", "Si", "Si", "Si", "Si", "Lu", "Lu", "Lu", "Lu", "Si", "Si", "Si", "Si", "Lu", "Lu"], "cartesian_positions_angstrom": [[1.115, 3.474, -15.327], [-5.116, 6.166, -15.263], [1.26, 0.606, -15.246], [-0.245, 6.012, -15.112], [-0.855, 1.66, -13.355], [-2.707, 9.859, -13.23], [-2.413, 6.984, -13.148], [-0.954, 4.509, -13.111], [-5.387, 9.184, -12.815], [-3.572, 3.816, -12.698], [1.254, 3.643, -12.553], [-5.117, 6.348, -12.401], [-3.119, 10.75, -10.389], [-1.571, 2.673, -10.415], [-3.123, 5.468, -10.285], [-0.077, 5.307, -10.242], [1.503, 2.754, -10.248], [-4.585, 7.967, -10.209], [-1.475, 8.111, -10.205], [-6.176, 8.96, -9.803], [-3.157, 3.593, -9.806], [3.114, 3.584, -9.689], [-3.076, 8.981, -9.676], [-1.554, 6.298, -9.645], [-0.074, 3.566, -9.612], [-4.624, 6.264, -9.482], [-6.202, 8.97, -7.816], [-3.116, 3.592, -7.817], [3.113, 3.598, -7.792], [-3.097, 8.985, -7.761], [-1.558, 6.285, -7.738], [-0.029, 3.584, -7.741], [-4.648, 6.274, -7.648], [1.553, 2.688, -7.209], [0.014, 0.021, -7.196], [-1.584, 2.69, -7.181], [0.004, 5.39, -7.183], [-4.658, 8.1, -7.165], [-3.086, 5.357, -7.146], [-1.568, 8.071, -7.138], [-4.661, 8.09, -5.264], [-3.095, 5.368, -5.253], [-1.562, 8.071, -5.248], [-1.565, 2.689, -5.278], [0.005, 5.384, -5.274], [0.004, 0.012, -5.283], [1.554, 2.689, -5.29], [1.55, 0.904, -4.682], [-4.655, 6.284, -4.691], [-3.108, 8.98, -4.678], [-3.107, 3.582, -4.672], [-1.549, 6.276, -4.676], [3.103, 3.586, -4.692], [-0.002, 3.586, -4.699], [1.553, 0.897, -2.781], [-4.659, 6.276, -2.781], [-3.106, 8.966, -2.781], [-3.106, 3.586, -2.781], [-1.553, 6.276, -2.781], [3.106, 3.586, -2.781], [0.0, 3.586, -2.781], [-4.659, 8.069, -2.193], [-3.106, 5.38, -2.193], [-1.553, 8.069, -2.193], [-1.553, 2.69, -2.193], [0.0, 5.38, -2.193], [0.0, 0.0, -2.193], [1.553, 2.69, -2.193], [-4.659, 8.069, -0.294], [-3.106, 5.38, -0.294], [-1.553, 8.069, -0.294], [-1.553, 2.69, -0.294], [0.0, 5.38, -0.294], [0.0, 0.0, -0.294], [1.553, 2.69, -0.294], [1.553, 0.897, 0.294], [-4.659, 6.276, 0.294], [-3.106, 8.966, 0.294], [-3.106, 3.586, 0.294], [-1.553, 6.276, 0.294], [3.106, 3.586, 0.294], [0.0, 3.586, 0.294], [1.553, 0.897, 2.193], [-4.659, 6.276, 2.193], [-3.106, 8.966, 2.193], [-3.106, 3.586, 2.193], [-1.553, 6.276, 2.193], [3.106, 3.586, 2.193], [0.0, 3.586, 2.193], [-4.659, 8.069, 2.781], [-3.106, 5.38, 2.781], [-1.553, 8.069, 2.781], [-1.553, 2.69, 2.781], [0.0, 5.38, 2.781], [0.0, 0.0, 2.781], [1.553, 2.69, 2.781], [-4.663, 8.065, 4.677], [-3.104, 5.378, 4.684], [-1.554, 8.061, 4.679], [-1.549, 2.687, 4.69], [-0.0, 5.378, 4.688], [-0.002, -0.0, 4.681], [1.556, 2.693, 4.678], [1.552, 0.902, 5.26], [-4.663, 6.272, 5.263], [-3.109, 8.961, 5.252], [-3.103, 3.584, 5.265], [-1.554, 6.273, 5.28], [3.106, 3.581, 5.282], [0.009, 3.582, 5.277], [-3.107, 8.953, 7.142], [-4.672, 6.26, 7.162], [-3.103, 3.586, 7.167], [1.554, 0.909, 7.153], [0.018, 3.583, 7.184], [3.112, 3.581, 7.195], [-1.561, 6.27, 7.197], [-4.671, 8.066, 7.726], [-7.739, 8.049, 7.732], [-1.542, 2.694, 7.745], [0.008, 5.376, 7.755], [-1.573, 8.076, 7.76], [-3.125, 5.372, 7.755], [1.566, 2.679, 7.813], [-4.702, 8.043, 9.599], [-3.063, 10.687, 9.61], [-1.561, 2.683, 9.639], [0.011, 5.43, 9.659], [-1.625, 8.084, 9.677], [-3.125, 5.354, 9.673], [1.648, 2.691, 9.754], [-1.576, 6.285, 10.179], [3.233, 3.598, 10.218], [-3.08, 3.57, 10.269], [0.02, 3.592, 10.237], [-4.703, 6.279, 10.222], [-3.205, 8.938, 10.312], [-6.206, 8.938, 10.383], [-0.189, 4.011, 12.026], [-0.098, 1.278, 12.09], [-4.611, 6.028, 12.158], [-1.676, 6.493, 12.35], [-4.459, 8.916, 12.303], [-3.059, 3.519, 12.581], [1.855, 3.222, 13.006], [1.214, 1.584, 14.63], [-6.313, 6.816, 14.677], [-0.323, 7.003, 14.75], [-0.211, 4.173, 14.886], [3.204, 3.669, 15.403], [-3.024, 6.342, 15.46], [-4.322, 8.885, 15.417], [-2.836, 3.517, 15.596], [-5.167, 7.386, 17.285], [1.049, 4.682, 17.38], [-0.306, 7.22, 17.571], [1.245, 1.84, 17.477], [-3.184, 9.454, 18.017], [-1.627, 4.084, 18.136], [-3.002, 6.627, 18.29], [3.217, 3.921, 18.245], [-3.774, 5.128, 20.11], [2.427, 2.441, 19.984], [1.119, 4.992, 20.257], [-5.15, 7.652, 20.182]]}}, {"contact_face": "(001)", "contact_strains_percent": [2.0, -3.8], "area_angstrom2": 41.8, "formula": "Al45Lu14N45Si14", "electron_barrier_eV": 2.46, "hole_barrier_eV": 3.15, "interface_energy_J_per_m2": 2.09, "rough_electron_barrier_at_the_opposite_face_eV": 2.19, "k_mesh": [6, 4, 1], "largest_force_eV_per_angstrom": 0.044, "relaxation_settled": true, "thickest_mixed_layer_angstrom": 0.0, "contact_atoms": 28, "contact_atoms_over_3.6_angstrom_from_the_semiconductors": 20, "structure_from_the_learned_potential": {"lattice_angstrom": [[4.659, 2.69, 0.0], [-6.212, 5.38, 0.0], [-0.865, 3.191, 36.517]], "species": ["Lu", "Lu", "Si", "Si", "Lu", "Lu", "Si", "Si", "Si", "Al", "Al", "Al", "Al", "Al", "N", "N", "N", "N", "N", "Al", "Al", "Al", "Al", "Al", "N", "N", "N", "N", "N", "Al", "Al", "Al", "Al", "Al", "N", "N", "N", "N", "N", "Al", "Al", "Al", "Al", "Al", "N", "N", "N", "N", "N", "Al", "Al", "Al", "Al", "Al", "N", "N", "N", "N", "N", "Al", "Al", "Al", "Al", "Al", "N", "N", "N", "N", "N", "Al", "Al", "Al", "Al", "Al", "N", "N", "N", "N", "N", "Al", "Al", "Al", "Al", "Al", "N", "N", "N", "N", "N", "Al", "Al", "Al", "Al", "Al", "N", "N", "N", "N", "N", "Lu", "Si", "Lu", "Si", "Si", "Lu", "Lu", "Si", "Si", "Lu", "Lu", "Lu", "Lu", "Si", "Si", "Si", "Si", "Lu", "Lu"], "cartesian_positions_angstrom": [[0.494, 1.622, -15.013], [-2.589, 4.248, -14.946], [3.447, 2.009, -14.941], [0.326, 4.723, -14.874], [-0.852, 6.63, -13.012], [2.336, 3.806, -12.985], [-3.598, 6.056, -13.0], [-0.78, 3.611, -12.821], [0.525, 1.63, -12.241], [-3.146, 5.403, -10.345], [0.042, 5.308, -10.269], [-1.528, 2.716, -10.289], [0.017, 0.091, -10.218], [1.488, 2.633, -10.111], [-1.537, 6.292, -9.844], [-3.096, 3.608, -9.735], [3.057, 3.592, -9.69], [-0.019, 3.585, -9.571], [-4.619, 6.24, -9.544], [-1.547, 6.278, -7.789], [-3.1, 3.593, -7.772], [3.09, 3.591, -7.727], [-0.013, 3.59, -7.683], [-4.641, 6.259, -7.672], [-1.568, 8.057, -7.197], [0.001, 5.404, -7.201], [-3.068, 5.37, -7.181], [-1.57, 2.685, -7.172], [1.55, 2.688, -7.159], [-3.09, 5.374, -5.259], [-1.56, 2.689, -5.255], [-0.0, 5.391, -5.267], [-0.005, -0.008, -5.262], [1.554, 2.691, -5.246], [1.554, 0.889, -4.706], [-3.108, 3.585, -4.689], [-1.551, 6.276, -4.689], [3.109, 3.585, -4.69], [-0.004, 3.592, -4.702], [1.553, 0.897, -2.781], [-3.106, 3.586, -2.781], [-1.553, 6.276, -2.781], [3.106, 3.586, -2.781], [0.0, 3.586, -2.781], [-3.106, 5.38, -2.193], [-1.553, 2.69, -2.193], [0.0, 5.38, -2.193], [0.0, 0.0, -2.193], [1.553, 2.69, -2.193], [-3.106, 5.38, -0.294], [-1.553, 2.69, -0.294], [0.0, 5.38, -0.294], [0.0, 0.0, -0.294], [1.553, 2.69, -0.294], [1.553, 0.897, 0.294], [-3.106, 3.586, 0.294], [-1.553, 6.276, 0.294], [3.106, 3.586, 0.294], [0.0, 3.586, 0.294], [1.553, 0.897, 2.193], [-3.106, 3.586, 2.193], [-1.553, 6.276, 2.193], [3.106, 3.586, 2.193], [0.0, 3.586, 2.193], [-3.106, 5.38, 2.781], [-1.553, 2.69, 2.781], [0.0, 5.38, 2.781], [0.0, 0.0, 2.781], [1.553, 2.69, 2.781], [-3.106, 5.377, 4.675], [-1.553, 2.693, 4.683], [0.004, 5.376, 4.671], [0.001, -0.0, 4.673], [1.554, 2.694, 4.67], [1.553, 0.903, 5.27], [-3.113, 3.586, 5.291], [-1.548, 6.27, 5.27], [3.106, 3.585, 5.277], [0.005, 3.587, 5.287], [-1.538, 6.259, 7.149], [1.553, 0.919, 7.15], [3.106, 3.588, 7.165], [0.007, 3.585, 7.182], [-3.124, 3.581, 7.187], [-1.54, 8.055, 7.739], [-1.555, 2.695, 7.756], [-3.111, 5.4, 7.752], [1.566, 2.695, 7.808], [-0.015, 5.361, 7.831], [-6.192, 5.363, 9.589], [-1.577, 2.726, 9.624], [-3.166, 5.423, 9.604], [1.623, 2.72, 9.716], [0.013, 5.296, 9.756], [-3.125, 3.624, 10.212], [3.191, 3.625, 10.269], [-1.573, 6.274, 10.305], [1.517, 0.901, 10.344], [0.004, 3.487, 10.386], [-0.114, 1.666, 11.881], [-1.503, 6.475, 12.148], [-3.304, 4.317, 12.27], [-2.117, 2.424, 13.977], [-5.226, 5.253, 14.06], [2.763, 2.102, 14.047], [-0.347, 4.745, 14.071], [1.638, 3.967, 15.93], [-1.495, 6.648, 15.9], [-0.116, 1.718, 15.916], [-3.205, 4.362, 15.933], [-0.348, 4.815, 17.814], [2.764, 2.106, 17.794], [-2.061, 2.536, 17.838], [-5.18, 5.224, 17.794], [1.628, 3.948, 19.676], [-1.489, 6.677, 19.68], [-0.092, 1.675, 19.704], [-3.23, 4.398, 19.71]]}, "structure_relaxed_in_r2scan": {"lattice_angstrom": [[4.659, 2.69, 0.0], [-6.212, 5.38, 0.0], [-0.807, 3.173, 36.625]], "species": ["Lu", "Lu", "Si", "Si", "Lu", "Lu", "Si", "Si", "Si", "Al", "Al", "Al", "Al", "Al", "N", "N", "N", "N", "N", "Al", "Al", "Al", "Al", "Al", "N", "N", "N", "N", "N", "Al", "Al", "Al", "Al", "Al", "N", "N", "N", "N", "N", "Al", "Al", "Al", "Al", "Al", "N", "N", "N", "N", "N", "Al", "Al", "Al", "Al", "Al", "N", "N", "N", "N", "N", "Al", "Al", "Al", "Al", "Al", "N", "N", "N", "N", "N", "Al", "Al", "Al", "Al", "Al", "N", "N", "N", "N", "N", "Al", "Al", "Al", "Al", "Al", "N", "N", "N", "N", "N", "Al", "Al", "Al", "Al", "Al", "N", "N", "N", "N", "N", "Lu", "Si", "Lu", "Si", "Si", "Lu", "Lu", "Si", "Si", "Lu", "Lu", "Lu", "Lu", "Si", "Si", "Si", "Si", "Lu", "Lu"], "cartesian_positions_angstrom": [[0.478, 1.689, -15.056], [-2.614, 4.318, -15.0], [3.435, 2.081, -15.023], [0.339, 4.766, -14.954], [-0.881, 6.643, -13.089], [2.296, 3.819, -13.074], [-3.636, 6.109, -12.998], [-0.821, 3.597, -12.944], [0.445, 1.629, -12.285], [-3.164, 5.391, -10.354], [0.047, 5.327, -10.323], [-1.521, 2.693, -10.328], [0.023, 0.072, -10.237], [1.494, 2.641, -10.172], [-1.549, 6.276, -9.805], [-3.085, 3.598, -9.724], [3.071, 3.574, -9.67], [-0.02, 3.594, -9.601], [-4.626, 6.253, -9.548], [-1.549, 6.271, -7.816], [-3.095, 3.591, -7.797], [3.093, 3.586, -7.753], [-0.011, 3.59, -7.729], [-4.642, 6.265, -7.695], [-1.563, 8.054, -7.183], [0.002, 5.4, -7.192], [-3.074, 5.37, -7.168], [-1.563, 2.684, -7.165], [1.548, 2.692, -7.147], [-3.091, 5.373, -5.269], [-1.558, 2.688, -5.267], [0.001, 5.389, -5.28], [-0.005, -0.01, -5.273], [1.552, 2.692, -5.256], [1.555, 0.89, -4.691], [-3.106, 3.584, -4.679], [-1.549, 6.275, -4.677], [3.109, 3.585, -4.678], [-0.004, 3.592, -4.686], [1.553, 0.897, -2.781], [-3.106, 3.586, -2.781], [-1.553, 6.276, -2.781], [3.106, 3.586, -2.781], [0.0, 3.586, -2.781], [-3.106, 5.38, -2.193], [-1.553, 2.69, -2.193], [0.0, 5.38, -2.193], [0.0, 0.0, -2.193], [1.553, 2.69, -2.193], [-3.106, 5.38, -0.294], [-1.553, 2.69, -0.294], [0.0, 5.38, -0.294], [0.0, 0.0, -0.294], [1.553, 2.69, -0.294], [1.553, 0.897, 0.294], [-3.106, 3.586, 0.294], [-1.553, 6.276, 0.294], [3.106, 3.586, 0.294], [0.0, 3.586, 0.294], [1.553, 0.897, 2.193], [-3.106, 3.586, 2.193], [-1.553, 6.276, 2.193], [3.106, 3.586, 2.193], [0.0, 3.586, 2.193], [-3.106, 5.38, 2.781], [-1.553, 2.69, 2.781], [0.0, 5.38, 2.781], [0.0, 0.0, 2.781], [1.553, 2.69, 2.781], [-3.108, 5.377, 4.682], [-1.555, 2.693, 4.691], [0.002, 5.376, 4.678], [-0.001, -0.001, 4.681], [1.552, 2.694, 4.676], [1.553, 0.903, 5.261], [-3.115, 3.587, 5.281], [-1.55, 6.27, 5.263], [3.105, 3.586, 5.266], [0.004, 3.587, 5.276], [-1.541, 6.258, 7.157], [1.554, 0.917, 7.155], [3.104, 3.589, 7.167], [0.006, 3.586, 7.186], [-3.128, 3.582, 7.194], [-1.542, 8.057, 7.713], [-1.559, 2.696, 7.732], [-3.113, 5.399, 7.742], [1.565, 2.694, 7.78], [-0.016, 5.362, 7.81], [-6.201, 5.365, 9.582], [-1.58, 2.723, 9.622], [-3.168, 5.424, 9.616], [1.618, 2.719, 9.711], [0.003, 5.298, 9.764], [-3.129, 3.622, 10.192], [3.185, 3.627, 10.233], [-1.572, 6.288, 10.271], [1.503, 0.899, 10.308], [0.0, 3.484, 10.333], [-0.109, 1.66, 11.864], [-1.566, 6.428, 12.158], [-3.315, 4.258, 12.275], [-2.125, 2.366, 13.963], [-5.231, 5.249, 14.024], [2.748, 2.075, 14.096], [-0.363, 4.757, 14.12], [1.629, 3.959, 15.944], [-1.518, 6.629, 15.9], [-0.124, 1.688, 15.919], [-3.22, 4.338, 15.927], [-0.315, 4.855, 17.808], [2.797, 2.156, 17.803], [-2.019, 2.571, 17.839], [-5.134, 5.26, 17.819], [1.648, 3.993, 19.712], [-1.456, 6.731, 19.718], [-0.069, 1.699, 19.726], [-3.189, 4.427, 19.698]]}}], "notes_on_the_results": {"notes": ["the search could add or remove atoms at the chemical potentials given, as if from a reservoir, and the interface energy includes what that gained; had the two crystals been their only source, with pure elements left over, the same cells would give 1.95 J/m², or less if those elements reacted in turn"]}, "run_times": ["structure search with the learned potential PET-MAD, 5 runs (118 to 191 atoms): 626 to 833 s each on 16 vCPUs (AMD EPYC).", "r²SCAN relaxation in our DFT code, 4 runs (118 to 166 atoms): 342 to 821 s each on 16 vCPUs (Intel Xeon).", "r²SCAN single point in our DFT code, 4 runs (118 to 166 atoms): 266 to 930 s each on 16 vCPUs (Intel Xeon)."]}